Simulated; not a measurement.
{"material": "amorphous SiO₂/largely crystalline HfO₂ with an oxide layer of 50% Li and 50% U", "family": "dipole layers between amorphous silica and largely crystalline hafnia", "design": {"dopant": "Li", "codopant": "U", "share": 50}, "added_cations_1e14_per_cm2": {"Li": 3.63, "U": 3.63}, "method": "Learned potentials made this structure. NEP89 quenched the two films, and PET-MAD relaxed them, and then, with every mass set to 25 u, melted the middle of the stack at 5000 K, held it at 3200 K for 4.5 ps, cooled it to 1400 K in 9 ps and then to 100 K, and relaxed it. r²SCAN at 500 eV (PAW, Γ point, dipole correction) then relaxed it for up to 12 steps, towards 0.12 eV/Å. Atoms tagged 0 stayed where the potentials put them, and those tagged 2 moved as one body. The undoped stacks' and crystalline oxides' values were calculated beforehand in the DFT code, with the same PAW files. A threshold shift is the vacuum step of a blank, which is the same stack with a layer of HfO₂, less this stack's.", "check_against_measurements": "This method missed its check: for six elements, differences between mean shifts were 0.32 V off, where 0.25 was allowed and predicting no change gives 0.44. That supports a large change's direction, and not its size. The other quantities are unchecked. No measured shift was compared for Li. No measured shift was compared for U.", "limits": "There is no silicon channel, gate metal or fixed charge, and the layer was put at the interface by hand. The potentials have no explicit long-range electrostatics. PET-MAD's energies favour large dipoles more than r²SCAN's do, so it probably exaggerates differences between layers. The slab's free faces can set its gap. The melt's height is fixed by an assumed volume for each oxide, which the added thickness mostly repeats.", "note": "This is one small glass. Its step scatters from glass to glass by 0.6 to 1.2 V, depending on the layer, so only the mean of many is a prediction. A state's shares are as the DFT code divides it among the atoms, and another division would give other shares.", "zero_of_the_shifts": "The blank only adds HfO₂ to HfO₂, which should shift nothing, yet its vacuum step lies 0.26 ± 0.05 V from that of the stack with no layer, for an unknown cause. So the zero of these shifts is unsure by about that much, and those from the blank were mostly more negative than the measured ones.", "threshold_shift_of_all_cells_V": {"mean": -0.603, "standard_error": 0.077, "cells": 122, "mean_from_the_stack_with_no_layer": -0.338}, "r2SCAN": {"vacuum_step_hafnia_less_silica_eV": -1.541, "slab_gap_eV": 1.522, "highest_filled_state_shares": {"Si": 0.0, "O": 0.89, "Hf": 0.04, "U": 0.05, "Li": 0.02}, "lowest_empty_state_shares": {"Si": 0.0, "O": 0.12, "Hf": 0.01, "U": 0.87, "Li": 0.0}, "threshold_shift_V": -0.242, "largest_force_left_eV_per_angstrom": 0.134, "dopants": {"Li": {"effective_coordination_number": 3.64, "oxygen_bond_angstrom": 2.015, "share_of_its_oxygens_on_Si": 0.33, "share_of_its_oxygens_on_Hf": 0.67}, "U": {"effective_coordination_number": 4.2, "oxygen_bond_angstrom": 1.999, "share_of_its_oxygens_on_Si": 0.16, "share_of_its_oxygens_on_Hf": 0.58}}, "Si_O_Si_bridges": 42, "oxygens_on_one_Si": 13, "O_O_bonds": 0}, "structure_from_the_learned_potentials": {"cell_angstrom": [10.5, 10.5, 29.0], "elements": "Si Si Si O O Si O Si O O O O O Si O Si O Si O O O Si O O Si O O O O O Si Si Si O Si Si O Si O O O O Si O Si O O O O O Si Si O O O Si Si O O O Si O O Si O O O O O O O O O O Hf O Hf Hf Hf O O Hf O O O O O O Hf Hf O Hf Hf O O Hf Hf O O Hf Hf Hf O O O Hf O Hf O Hf Hf O O O O O Hf O O Hf O O O O O O O O O O Hf O O O O O Hf O O Hf O O O Hf U O U O O O O Li Li U O O O O O O O O Li Li U O", "tags": "0111111110000101010111011111001000110011111001111100000000010000100101112111222211211221122121221212212121112212111211221111212112112221212222211111111111111111111111", "positions_angstrom": [[6.223, 4.49, 6.55], [6.357, 4.522, 9.578], [8.332, 2.534, 10.759], [2.726, 1.875, 12.212], [7.007, 10.044, 13.43], [1.504, 5.646, 10.848], [1.014, 4.854, 9.497], [6.841, 6.332, 13.002], [7.269, 7.427, 11.806], [4.187, 0.811, 5.899], [7.568, 8.087, 6.001], [6.368, 3.982, 8.078], [7.666, 4.291, 5.802], [4.499, 5.682, 11.203], [9.73, 7.758, 7.482], [2.333, 2.45, 13.719], [4.166, 2.169, 8.093], [6.993, 0.301, 14.873], [9.373, 4.705, 7.736], [8.752, 2.811, 12.274], [2.771, 0.544, 17.722], [3.309, 0.46, 11.645], [4.89, 8.663, 6.354], [7.61, 8.428, 19.537], [4.111, 0.179, 14.48], [7.056, 5.962, 9.839], [6.224, 7.163, 14.261], [6.655, 9.206, 10.45], [3.679, 10.112, 8.193], [10.27, 10.38, 7.21], [7.268, 10.316, 9.418], [9.988, 9.17, 8.223], [6.169, 7.696, 6.81], [6.127, 0.39, 8.375], [6.396, 7.507, 10.087], [3.137, 4.675, 15.62], [9.416, 6.224, 5.452], [9.2, 7.764, 5.947], [9.533, 3.095, 9.832], [2.954, 5.322, 11.532], [4.101, 10.283, 12.894], [10.319, 8.599, 11.218], [1.246, 8.745, 10.426], [8.571, 9.499, 8.9], [10.389, 3.931, 8.749], [4.86, 7.183, 10.62], [7.934, 0.952, 10.417], [6.995, 3.352, 10.465], [1.771, 7.222, 10.519], [9.732, 3.494, 18.012], [9.216, 4.729, 6.106], [3.746, 9.859, 6.573], [6.428, 7.874, 8.433], [5.076, 3.48, 5.944], [2.205, 9.547, 6.032], [0.645, 10.102, 5.876], [0.906, 2.618, 6.207], [0.977, 9.071, 8.844], [0.717, 1.18, 5.404], [4.812, 4.627, 10.024], [3.995, 2.358, 6.473], [5.842, 6.102, 6.511], [2.51, 2.918, 6.081], [4.596, 0.791, 8.856], [4.351, 0.82, 10.44], [0.59, 2.769, 7.827], [10.373, 3.712, 5.53], [2.209, 9.878, 11.086], [10.183, 8.895, 5.181], [5.478, 0.995, 14.935], [3.093, 3.837, 14.199], [7.184, 9.671, 16.017], [9.597, 4.486, 21.997], [5.571, 8.417, 17.753], [4.247, 4.645, 18.386], [9.485, 8.91, 18.007], [0.848, 0.35, 22.29], [6.097, 8.259, 23.387], [2.593, 3.012, 23.389], [6.097, 9.733, 21.997], [0.304, 1.045, 16.44], [9.616, 1.971, 19.604], [6.096, 1.76, 21.804], [0.764, 8.372, 19.797], [8.066, 1.468, 14.968], [4.345, 1.716, 23.762], [0.846, 1.721, 23.762], [4.448, 0.679, 20.165], [6.24, 1.725, 19.759], [9.596, 3.014, 23.389], [2.598, 9.736, 22.003], [7.611, 4.41, 18.425], [6.093, 3.011, 23.388], [9.216, 8.091, 13.771], [0.846, 6.969, 23.762], [9.6, 8.263, 23.391], [5.188, 7.666, 15.825], [2.597, 1.763, 21.804], [5.745, 3.459, 18.929], [4.346, 0.349, 22.288], [4.344, 5.597, 22.282], [7.656, 9.892, 17.996], [6.1, 7.009, 21.8], [4.361, 5.866, 20.155], [7.842, 1.716, 23.76], [4.236, 9.95, 18.543], [8.701, 1.088, 17.843], [9.209, 2.466, 16.254], [7.847, 6.966, 23.756], [0.846, 5.602, 22.286], [5.969, 7.227, 19.596], [0.842, 4.163, 23.815], [2.812, 3.449, 18.849], [2.673, 8.602, 18.101], [6.087, 5.867, 18.08], [4.345, 4.157, 23.81], [1.073, 4.452, 18.533], [0.84, 5.876, 20.117], [9.602, 1.765, 21.805], [2.597, 8.261, 23.389], [4.342, 8.444, 20.006], [7.969, 6.963, 16.266], [7.916, 3.096, 19.906], [0.62, 3.164, 20.024], [7.845, 4.158, 23.811], [7.905, 5.938, 20.05], [9.599, 9.735, 22.002], [7.855, 0.511, 20.157], [2.87, 1.215, 14.699], [6.096, 4.483, 21.997], [2.597, 7.322, 19.727], [7.428, 3.398, 16.783], [4.348, 6.964, 23.755], [2.595, 7.012, 21.802], [9.607, 7.015, 21.803], [1.738, 4.552, 16.429], [7.845, 5.598, 22.284], [0.769, 2.789, 13.69], [2.593, 4.485, 22.0], [7.846, 0.347, 22.289], [4.348, 9.406, 23.814], [7.845, 9.407, 23.814], [0.849, 9.411, 23.819], [9.836, 4.117, 13.243], [9.57, 7.354, 19.55], [5.566, 5.459, 12.433], [8.545, 9.318, 12.28], [0.524, 6.326, 14.487], [8.196, 5.547, 13.426], [9.609, 0.221, 12.672], [0.606, 0.507, 19.465], [0.107, 7.195, 12.693], [5.795, 2.831, 15.997], [0.964, 10.018, 17.56], [0.348, 5.395, 11.959], [0.757, 8.495, 16.257], [9.53, 4.244, 15.234], [3.679, 6.315, 15.608], [5.94, 0.559, 18.111], [4.386, 4.03, 16.453], [9.826, 6.095, 17.946], [2.623, 6.02, 18.245], [2.212, 7.178, 16.674], [2.255, 2.05, 19.919], [9.554, 6.654, 15.491], [4.157, 9.283, 15.329]]}, "structure_after_r2SCAN": {"cell_angstrom": [10.5, 10.5, 29.0], "elements": "Si Si Si O O Si O Si O O O O O Si O Si O Si O O O Si O O Si O O O O O Si Si Si O Si Si O Si O O O O Si O Si O O O O O Si Si O O O Si Si O O O Si O O Si O O O O O O O O O O Hf O Hf Hf Hf O O Hf O O O O O O Hf Hf O Hf Hf O O Hf Hf O O Hf Hf Hf O O O Hf O Hf O Hf Hf O O O O O Hf O O Hf O O O O O O O O O O Hf O O O O O Hf O O Hf O O O Hf U O U O O O O Li Li U O O O O O O O O Li Li U O", "tags": "0111111110000101010111011111001000110011111001111100000000010000100101112111222211211221122121221212212121112212111211221111212112112221212222211111111111111111111111", "positions_angstrom": [[6.223, 4.49, 6.55], [6.306, 4.51, 9.574], [8.277, 2.513, 10.714], [2.625, 1.871, 12.114], [6.823, 9.852, 13.452], [1.431, 5.674, 10.883], [0.96, 4.858, 9.545], [6.701, 6.29, 13.004], [7.155, 7.379, 11.823], [4.187, 0.811, 5.899], [7.568, 8.087, 6.001], [6.368, 3.982, 8.078], [7.666, 4.291, 5.802], [4.416, 5.669, 11.158], [9.73, 7.758, 7.482], [2.212, 2.433, 13.607], [4.166, 2.169, 8.093], [6.816, 0.058, 14.915], [9.373, 4.705, 7.736], [8.679, 2.779, 12.237], [2.576, 0.482, 17.647], [3.259, 0.466, 11.592], [4.89, 8.663, 6.354], [7.258, 8.168, 19.388], [3.947, 0.156, 14.436], [7.008, 5.946, 9.845], [6.109, 7.048, 14.312], [6.645, 9.172, 10.445], [3.679, 10.112, 8.193], [10.27, 10.38, 7.21], [7.257, 10.291, 9.41], [9.988, 9.17, 8.223], [6.169, 7.696, 6.81], [6.127, 0.39, 8.375], [6.338, 7.485, 10.075], [2.864, 4.639, 15.477], [9.416, 6.224, 5.452], [9.2, 7.764, 5.947], [9.49, 3.091, 9.811], [2.883, 5.317, 11.52], [4.021, 10.297, 12.855], [10.286, 8.632, 11.279], [1.187, 8.752, 10.441], [8.571, 9.499, 8.9], [10.389, 3.931, 8.749], [4.792, 7.168, 10.582], [7.904, 0.931, 10.413], [6.932, 3.33, 10.455], [1.714, 7.231, 10.531], [9.219, 3.542, 17.96], [9.216, 4.729, 6.106], [3.746, 9.859, 6.573], [6.428, 7.874, 8.433], [5.076, 3.48, 5.944], [2.205, 9.547, 6.032], [0.645, 10.102, 5.876], [0.906, 2.618, 6.207], [0.977, 9.071, 8.844], [0.717, 1.18, 5.404], [4.75, 4.617, 9.982], [3.995, 2.358, 6.473], [5.842, 6.102, 6.511], [2.51, 2.918, 6.081], [4.596, 0.791, 8.856], [4.349, 0.82, 10.436], [0.59, 2.769, 7.827], [10.373, 3.712, 5.53], [2.168, 9.888, 11.052], [10.183, 8.895, 5.181], [5.347, 0.859, 14.968], [2.932, 3.839, 14.043], [6.905, 9.402, 16.061], [9.232, 4.232, 21.886], [5.005, 8.048, 17.626], [3.864, 4.46, 18.308], [9.238, 8.627, 17.863], [0.482, 0.097, 22.178], [5.731, 8.005, 23.275], [2.227, 2.759, 23.278], [5.731, 9.479, 21.886], [0.248, 1.526, 16.605], [9.259, 1.894, 19.569], [5.731, 1.507, 21.693], [0.307, 8.166, 19.933], [8.002, 1.107, 15.024], [3.979, 1.462, 23.651], [0.481, 1.467, 23.651], [4.078, 0.425, 20.065], [5.832, 1.462, 19.657], [9.231, 2.761, 23.278], [2.232, 9.482, 21.892], [7.135, 4.128, 18.284], [5.728, 2.758, 23.277], [8.951, 8.001, 13.81], [0.481, 6.715, 23.651], [9.234, 8.01, 23.28], [4.799, 7.576, 15.679], [2.232, 1.509, 21.692], [5.285, 3.114, 18.729], [3.981, 0.095, 22.177], [3.979, 5.344, 22.171], [7.484, 9.735, 18.024], [5.734, 6.756, 21.689], [3.952, 5.656, 20.075], [7.477, 1.462, 23.649], [3.866, 9.726, 18.431], [8.637, 0.858, 17.791], [8.939, 2.371, 16.204], [7.482, 6.712, 23.644], [0.48, 5.348, 22.175], [5.55, 7.055, 19.511], [0.477, 3.909, 23.704], [2.412, 3.272, 18.685], [2.12, 8.542, 18.148], [5.701, 5.595, 18.168], [3.98, 3.903, 23.699], [0.729, 4.308, 18.273], [0.49, 5.679, 19.956], [9.237, 1.511, 21.694], [2.232, 8.008, 23.278], [3.957, 8.238, 19.934], [7.572, 6.158, 16.506], [7.469, 2.854, 19.818], [0.252, 3.061, 19.863], [7.479, 3.905, 23.7], [7.817, 5.675, 19.78], [9.234, 9.482, 21.891], [7.504, 0.265, 20.02], [2.757, 1.244, 14.622], [5.73, 4.229, 21.886], [2.212, 7.133, 19.637], [7.042, 3.09, 16.65], [3.982, 6.71, 23.644], [2.23, 6.759, 21.691], [9.242, 6.761, 21.692], [1.473, 4.383, 16.249], [7.48, 5.344, 22.173], [0.642, 2.745, 13.574], [2.228, 4.231, 21.889], [7.481, 0.094, 22.178], [3.983, 9.152, 23.702], [7.48, 9.154, 23.703], [0.483, 9.157, 23.708], [9.754, 4.081, 13.169], [9.291, 7.108, 19.407], [5.457, 5.421, 12.402], [8.418, 9.238, 12.3], [0.203, 6.354, 14.685], [8.046, 5.474, 13.43], [9.398, 0.149, 12.797], [0.316, 0.393, 19.5], [0.091, 7.257, 12.909], [5.374, 2.671, 15.906], [0.646, 10.21, 17.533], [0.291, 5.452, 12.025], [0.719, 9.21, 15.981], [9.288, 4.113, 15.145], [3.275, 6.29, 15.405], [5.662, 0.212, 18.058], [4.122, 4.058, 16.335], [10.022, 6.129, 17.565], [2.318, 5.896, 18.101], [1.721, 7.136, 16.591], [1.859, 1.953, 19.858], [9.084, 6.344, 15.527], [3.864, 9.242, 15.24]]}, "run_times": ["melt and quench of 2 cells with the learned potential PET-MAD, 64 runs (166 atoms): 2,204 to 5,526 s each on 4 vCPUs (AMD EPYC, Intel Xeon).", "r²SCAN relaxation, 127 runs (166 atoms): 460 to 5,782 s each on 16 vCPUs (AMD EPYC, Intel Xeon).", "HSE06 single point, 4 runs (166 atoms): 668 to 1,312 s each on 16 vCPUs (AMD EPYC, Intel Xeon)."]}